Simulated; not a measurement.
{"formula": "Zr2Ni3Si4", "space_group": "Cmce", "property": "optical response and colour of a metal", "method": {"name": "r²SCAN", "program": "dft", "known_error": "In our tests on 21 metals, its reflectance near 633 nm missed the measured one by 4 percentage points in the median, but by 19 to 28 in copper, TiN and AuAl₂, and in an earlier test by 38 in VN."}, "notes": ["The spectrum is that of independent particles, without local fields or spin–orbit coupling. The free electrons' damping isn't calculated, but taken as 0.1 eV. The transitions between bands are smeared by 0.1 eV, and their lifetimes, which would smooth peaks and dips, are left out.", "A reflectance is a flat surface's at normal incidence, and the colour is that of its mirror reflection in daylight. They and ε are means over polarisations. The film is free-standing and has that mean ε, and the sunlight is AM1.5G. The sphere is far smaller than the wavelength, and a value for a range is a mean over photon energy.", "The lowest plasmon is taken as the first energy at which ε₁ rises through zero with an ε₂ under 2, or under 5 if that zero is sharp. The strongest peak of energy loss can lie far higher. Over 8 eV ε₁ often grazes zero, so the plasmon can be many eV wide, and another zero could have counted. Its energy hasn't been tested against measurement."], "structure": {"cell": {"a": 5.179, "b": 13.696, "c": 6.864}, "sites": [["Zr", "8f", 0, 0.1044, 0.4019], ["Ni", "4a", 0, 0, 0], ["Ni", "8e", 0.25, 0.2721, 0.25], ["Si", "8e", 0.25, 0.4381, 0.25], ["Si", "8f", 0, 0.1823, 0.0216]], "relaxed_in": "r²SCAN", "starting_structure": "a calculated one from the Materials Project"}, "values": {"unscreened_plasma_energy_of_free_electrons_eV": 3.08, "least_unscreened_plasma_energy_over_polarisations_eV": 2.39, "polarisation_of_plasmon_and_onset": "along a", "lowest_plasmon_eV": 19.37, "interband_onset_eV": null, "reflectance_percent": {"450 nm": 46, "550 nm": 46, "633 nm": 49, "650 nm": 49}, "permittivity_at_633_nm": {"ε1": 4.7, "ε2": 18}, "interband_ε2": {"0.5 eV": 47, "0.75 eV": 37, "1 eV": 30, "1.25 eV": 32, "1.5 eV": 26, "2 eV": 18, "3 eV": 15, "5 eV": 11}, "colour_CIELAB": {"L*": 74, "a*": 2, "b*": 1, "C*": 2}, "sunlight_absorbed_by_an_opaque_piece_percent": 47, "daylight_through_a_10_nm_film_percent": 26, "width_of_hyperbolic_range_eV": 0.0, "absorption_of_a_small_sphere_in_water_um2_per_um3": {"400 to 700 nm": 13, "700 to 1350 nm": 5.0}, "mean_interband_ε2_from_800_to_2500_nm": 33}, "ground_state": {"method": "r²SCAN", "program": "dft", "energy_above_hull_meV_per_atom": 9, "magnetic_order": "none"}, "notes_on_the_results": {"notes": ["The free electrons' plasma energy is 3.08 eV (3.5 along a, 2.4 along b and 3.2 along c). The plasmon is given for light polarised along a, where the crystal conducts best. That polarisation's ε₁ first rises through zero at 0.75 eV, but with an ε₂ of 23 that is too damped to count as a plasmon. The lowest zero that is sharp, or has little loss, is the plasmon at 19.37 eV.", "For light polarised along a, the ε₂ of the transitions between bands is already over 1 at 0.3 eV, the lowest energy that is looked at, so no onset is given. A clear window, in which it stays under 1 just above the plasmon, is looked for only where the plasmon lies under 5 eV.", "At 633 nm, depending on the polarisation, it reflects 50% along a, 50% along b and 46% along c, a contrast of 4 points.", "The absorption of a small sphere of it in water has no strong, clear peak between 0.5 and 5 eV, but rises to 42 μm² per μm³ by 5 eV. The sphere's plasmon needs ε₁ near −3.5 and a small ε₂.", "From 5.22 eV to 6.23 eV, ε₁ is negative for one polarisation and positive for another, and that is the widest of several such stretches. But to count as hyperbolic it has to be larger in size than ε₂ in both, and no such range is 0.05 eV wide. Within that stretch it comes nearest at 5.61 eV, where ε is 0.76 + 11i along a, 0.74 + 12i along b and −0.71 + 11i along c."]}, "run_times": {"this_property": ["r²SCAN single point with independent-particle optics (18 atoms, 300 k-points, 126 empty bands): 21 min on 16 vCPUs (AMD EPYC)."]}}